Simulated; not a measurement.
{"formula": "CoPS", "space_group": "Pca2_1", "property": "second-order optical susceptibility", "method": {"name": "r²SCAN perturbation theory to third order, for the electrons at low frequency with the ions held", "program": "The DFT code, with our own scripts for the figures over directions", "known_error": "In our tests on CdTe, ZnGeP₂, GaAs and ZnO, whose gaps in r²SCAN are under 1.5 eV, the largest entries were 1.2, 1.2, 1.35 and 3.2 times those measured with infrared light (ZnO's by Zu et al., arXiv:2304.14532), and a smaller entry was far rougher."}, "notes": ["The response has local fields but no excitons, and keeps r²SCAN's own gap, which is about 1.4 eV on its k-mesh, though a mesh can miss the band edges.", "d is half of χ⁽²⁾, in Voigt's notation with x, y and z along a, b and c. Symmetry, and Kleinman's at low frequency, gives the entries that aren't listed, and all change sign in the inverted crystal.", "A powder's d is Kurtz and Perry's root mean square over orientations, which ignores phase matching. The largest d is a size, without its sign.", "The remaining notes are on the crystal's structure and ground state.", "The gap in r²SCAN is typically 20 to 30% too narrow, by our tests."], "values": {"powder_d_pm_per_V": 22.6, "largest_d_with_pump_and_harmonic_polarised_alike_pm_per_V": 45.1, "light_polarised_for_that_d": "along c", "d_pm_per_V": {"d33": 45.1, "d32": -21.3, "d31": -17.0}, "refractive_indices_for_light_polarised": {"along a": 4.087, "along b": 4.07, "along c": 4.098}, "miller_ratio_pm_per_V": 0.006}, "structure": {"cell": {"a": 5.401, "b": 5.422, "c": 5.39}, "sites": [["Co", "4a", 0.0044, 0.2464, 0], ["P", "4a", 0.1152, 0.1307, 0.3835], ["S", "4a", 0.1143, 0.6373, 0.1119]], "relaxed_in": "r²SCAN", "starting_structure": "a calculated one from the Open Quantum Materials Database"}, "ground_state": {"method": "r²SCAN", "program": "dft", "energy_above_hull_meV_per_atom": 0, "magnetic_order": "none"}, "notes_on_the_results": {"notes": ["Miller's ratio is the powder's d over the cube of the mean linear susceptibility. The run bounds its own numerical error at 0.11 pm/V in an entry of d."]}, "run_times": {"this_property": ["r²SCAN DFPT Raman tensors and χ⁽²⁾ with their ground state (12 atoms, 5×5×5 k-mesh, 7×7×7 k-mesh for the density and further k-points of its own for the field's response): 4.9 min on 16 vCPUs (Intel Xeon)."]}}